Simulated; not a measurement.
{"formula": "LaMgSn", "space_group": "Pnma", "property": "relaxed structure and formation energy", "method": {"name": "r²SCAN", "program": "dft", "known_error": "On alloys and other crystals with few anions or none in our tests, it missed measured formation enthalpies by 0.05 eV per atom and volumes by 1.5% on average. Its competing phases and elements may have used any of our builds. Put on one zero, their energies agreed within 0.13 meV per atom in nine of ten, but about one magnetic run in fifty ended in another state."}, "notes": ["A learned potential took the relaxation's first steps, and DFT finished it. No distortion of lower symmetry was looked for, except any that an order of spins or orbitals brings, so the crystal may be unstable against one.", "The values with spin–orbit coupling rest on a further run, with no atom moved and the spins started along c. All the others leave it out.", "The hull is built from a list of measured and predicted phases of these elements, in the same method. Most of those were relaxed by a learned potential and then loosely by DFT, which in a few left the potential's cell as it was.", "The states at the Fermi level are averaged over about 0.1 eV.", "The formation energy is relative to double hcp La, hcp Mg and grey Sn.", "r²SCAN puts grey tin, the reference for Sn, about 0.1 eV per atom too far below white tin, the metal (against the real difference in Mehl et al., arXiv:2010.07168). So a metal's formation energy can be about 0.1 eV too high for each Sn atom, as our fit to measured intermetallics also finds, with a wide scatter. That changes its energy above the hull only where elemental Sn is a competing phase.", "r²SCAN can give a metal moments that are too large, or that the real one lacks, and can choose the wrong order."], "values": {"formation_energy_eV_per_atom": -0.699, "energy_above_hull_meV_per_atom": 7, "cohesive_energy_eV_per_atom": 3.67, "band_gap_eV": 0.0, "states_at_fermi_level_per_eV_per_atom": 0.44, "unenhanced_sommerfeld_coefficient_mJ_per_K2_per_mol_of_atoms": 1.04, "density_g_per_cm3": 5.5, "volume_Å3_per_atom": 28.38, "magnetic_order": "ferromagnetic", "kind_of_order_is_decided_in_this_method": true, "net_moment_μB_per_formula_unit": 0.77, "formation_energy_with_spin_orbit_eV_per_atom": -0.702, "band_gap_with_spin_orbit_eV": 0.0, "states_at_fermi_level_with_spin_orbit_per_eV_per_atom": 0.42, "dimensions_of_bonding": 3, "is_polar": false, "nearest_neighbours_Å": {"Mg–Sn": 2.92, "La–Sn": 3.37}, "neighbours": {"La": "5 Sn (2 at 3.37, 1 at 3.40 and 2 at 3.42 Å), 6 Mg at 3.58 to 3.71 Å and 2 La at 4.02 Å", "Mg": "4 Sn (2 at 2.92, 1 at 3.02 and 1 at 3.08 Å), 6 La at 3.58 to 3.71 Å and 2 Mg at 3.60 Å", "Sn": "4 Mg (2 at 2.92, 1 at 3.02 and 1 at 3.08 Å) and 5 La (2 at 3.37, 1 at 3.40 and 2 at 3.42 Å)"}, "lowest_mixture_of_other_formulas": [{"formula": "La2MgSn2", "space_group": "P4/mbm", "share_of_atoms": 0.714, "formation_energy_eV_per_atom": -0.797, "structure_is_by_analogy": true}, {"formula": "La2Mg17", "space_group": "P6_3/mmc", "share_of_atoms": 0.151, "formation_energy_eV_per_atom": -0.093, "structure_is_from": "the Materials Project"}, {"formula": "La4Mg7Sn6", "space_group": "C2/m", "share_of_atoms": 0.135, "formation_energy_eV_per_atom": -0.622, "structure_is_by_analogy": true}], "energy_above_that_mixture_meV_per_atom": -32}, "structure": {"cell": {"a": 7.966, "b": 4.683, "c": 9.13}, "sites": [["La", "4c", 0.0167, 0.25, 0.1781], ["Mg", "4c", 0.154, 0.25, 0.5659], ["Sn", "4c", 0.2791, 0.25, 0.8848]], "relaxed_in": "r²SCAN", "before_relaxation": {"source": "a calculated one from the Alexandria database", "space_group": "Pnma", "cell": {"a": 7.83, "b": 4.723, "c": 9.201}, "sites": [["La", "4c", 0.0169, 0.25, 0.1843], ["Mg", "4c", 0.1569, 0.25, 0.5687], ["Sn", "4c", 0.2738, 0.25, 0.8903]]}}, "notes_on_the_results": {"notes": ["The crystal lies 7 meV per atom above another structure of this formula, one built by analogy with a form of PrMgSn, in space group I4/mmm. That structure has a formation energy of −0.706 eV per atom and 29.0 Å³ per atom, and is listed with 6 atoms in its primitive cell. On its own mesh of k-points, that structure's gap is zero in r²SCAN.", "The relaxed crystal is itself among the listed phases, one built by analogy with a form of CeMgSn."]}, "run_times": {"relaxation_and_ground_state": ["The learned potential PET-MAD, first guess at the structure, which DFT may not use (12 atoms): 16 s on 4 vCPUs (AMD EPYC).", "r²SCAN single point, 6 runs (12 atoms): from 17 s (108 k-points, light settings) to 2.2 min (108 k-points, spin-polarised, light settings) on 4 vCPUs (AMD EPYC), summing to 5.5 min.", "r²SCAN single point, 13 runs (spin-polarised): from 11 s (12 atoms, 120 k-points, light settings) to 67 s (24 atoms, 128 k-points) on 16 vCPUs (AMD EPYC), summing to 7.4 min.", "r²SCAN relaxation, 3 runs (spin-polarised): from 34 s (12 atoms, 108 k-points, 5 steps) to 2.2 min (24 atoms, 128 k-points, 4 steps) on 16 vCPUs (AMD EPYC), summing to 4.6 min.", "r²SCAN single point with band energies (12 atoms, 256 k-points, bands at 137 k-points, spin-polarised): 49 s on 16 vCPUs (AMD EPYC).", "r²SCAN single point with density of states (12 atoms, 72 k-points, 576-point k-mesh for the density of states, spin-polarised): 21 s on 16 vCPUs (AMD EPYC).", "r²SCAN+SOC single point with density of states (12 atoms, 72 k-points, 576-point k-mesh for the density of states): 88 s on 16 vCPUs (AMD EPYC).", "Together these used 4.3 vCPU-hours."]}}